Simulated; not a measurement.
{"formula": "Sr2Cu4AlGe3", "space_group": "P-4m2", "property": "orbital make-up of the electronic states", "method": {"name": "r²SCAN, with Löwdin's projections of the states", "program": "our DFT code", "known_error": "In our tests on 61 crystals, our DFT code and VASP agreed within 0.05 eV on a centre and 1 point on a share nine times in ten, but another choice of orbitals often changes a share by 10 to 60% of itself, and typically moves a centre by 0.1 eV, or by 0.3 for an early metal's d and 0.7 for a metal's p."}, "notes": ["Our DFT code projects the states on free atoms' orbitals, made orthogonal by Löwdin's method, and our own script averages over energy, so counts and shares are approximate.", "A shell's centre is the mean energy of the middle 80% of its filled states, over all its element's atoms, and its marks are the means around their 10% and 90% points. Its count includes its share of the bonds, so a formally empty shell has one too.", "Energies are from the Fermi level, and states are counted down to −12 eV, or −17 for Al 3p, Ge 4s and Ge 4p. A shell may have gaps between its marks, so its centre is a mean and needn't be a level. Weight in a distant band can pull a mark far out, and the centre too.", "Densities of states are of both spins, and are converged to about 5%, except beside narrow peaks and in dips. Those at the Fermi level are averaged over about 0.1 eV, so beside a steep edge they take in its tail.", "The rest of the states lies in shells that aren't named, such as most elements' outer s, or in no orbital, as between the atoms. Most metals' empty p shells aren't projected on, so their neighbours' counts and shares take in part of that weight.", "The empty d shell of Sr is projected on for the shares, and not for the counts.", "The d shell of Sr is wide enough to take in part of the neighbours' states, so its weight at the Fermi level can be too high."], "values": {"filled_shells": {"Cu 3d": {"electrons_per_atom": 9.7, "centre_eV": -3.33, "lower_mark_eV": -4.1, "upper_mark_eV": -2.4}, "Al 3p": {"electrons_per_atom": 2.4, "centre_eV": -2.95, "lower_mark_eV": -8.3, "upper_mark_eV": -0.4}, "Ge 4s": {"electrons_per_atom": 1.6, "centre_eV": -8.55, "lower_mark_eV": -10.0, "upper_mark_eV": -3.0}, "Ge 4p": {"electrons_per_atom": 3.5, "centre_eV": -2.7, "lower_mark_eV": -5.2, "upper_mark_eV": -0.5}}, "states_at_the_fermi_level_per_eV_per_atom": 0.41, "mean_states_per_eV_per_atom_in_ranges_from_the_fermi_level": {"−1.5 to 0 eV": 0.49, "−0.3 to 0 eV": 0.43, "0 to 0.3 eV": 0.36, "0 to 1.5 eV": 0.3}, "shares_at_the_fermi_level_percent": {"Ge 4p": 40, "Sr 4d": 21, "Cu 3d": 15, "Al 3p": 11, "Ge 4s": 3, "the rest": 11}, "states_at_the_fermi_level_per_eV_per_atom_of_its_element": {"Sr 4d": 0.42, "Cu 3d": 0.15, "Al 3p": 0.43, "Ge 4s": 0.042, "Ge 4p": 0.54}}, "structure": {"cell": {"a": 4.21, "c": 10.361}, "sites": [["Sr", "2g", 0, 0.5, 0.2425], ["Cu", "1a", 0, 0, 0], ["Cu", "1b", 0.5, 0.5, 0], ["Cu", "2g", 0, 0.5, 0.6327], ["Al", "1c", 0.5, 0.5, 0.5], ["Ge", "1d", 0, 0, 0.5], ["Ge", "2g", 0, 0.5, 0.8748]], "relaxed_in": "r²SCAN", "starting_structure": "a calculated one from the Alexandria database"}, "ground_state": {"method": "r²SCAN", "program": "our DFT code", "energy_above_hull_meV_per_atom": 88, "magnetic_order": "none"}, "notes_on_the_results": {"notes": ["Within 1.5 eV of the Fermi level the density of states, per eV and atom and averaged over about 0.1 eV, is highest (0.60) at −1.10 eV. Within 1.5 eV of the Fermi level it is lowest (0.21) at +1.25 eV."]}, "run_times": {"this_property": ["Our DFT code, r²SCAN single point with density of states, 2 runs (10 atoms, 324 k-points, 1,792-point k-mesh for the density of states): 36 to 39 s each on 16 vCPUs (AMD EPYC).", "Of these, the runs added for the analysis of the shells (methods run: r²SCAN) used 9.6 vCPU-minutes.", "Of these, the runs added for the analysis of the Fermi level (methods run: r²SCAN) used 10 vCPU-minutes.", "A calculation may also rest on runs that weren't added for it."]}}